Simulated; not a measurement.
{"formula": "AlV4Te8", "space_group": "F-43m", "property": "refractive index and optical absorption", "method": {"name": "r²SCAN+rVV10 by independent particles, moved to HSE06's gap, without excitons, local fields, phonons or spin–orbit coupling", "program": "dft", "known_error": "Our tests don't cover a spectrum that fails its checks."}, "notes": ["HSE06 can open a false gap in a magnetic chalcogenide, pnictide or intermetallic compound of V, Cr, Fe, Co or Ni that is really a metal, or make a real gap far too wide: in one of our tests three times the measured one.", "The remaining notes are on the crystal's structure and ground state.", "r²SCAN+rVV10 can choose the wrong magnetic order, or give one to a crystal that really has none."], "caution": "Some of these results are doubtful; see the notes after them.", "structure": {"cell": {"a": 11.102}, "sites": [["Al", "4a", 0, 0, 0], ["V", "16e", 0.3915, 0.3915, 0.3915], ["Te", "16e", 0.1362, 0.1362, 0.1362], ["Te", "16e", 0.6299, 0.6299, 0.6299]], "relaxed_in": "r²SCAN+rVV10", "starting_structure": "a calculated one, made by putting other elements into a structure from the Materials Project or the Crystallography Open Database and relaxing it with the learned potential PET-OMat"}, "values": {"refractive_index_at_589_nm": null, "onset_of_direct_absorption_at_1_per_μm_eV": null}, "ground_state": {"method": "r²SCAN+rVV10", "program": "dft", "energy_above_hull_meV_per_atom": 19, "magnetic_order": "ferromagnetic"}, "notes_on_the_results": {"notes": ["The unshifted direct gap is under 0.15 eV. The dipoles grow as one over that gap, and a shift doesn't shrink them, so the absorption near the edge can be far too high. So none of the figures in these notes is given as a value.", "Optical spectrum by independent particles, in the DFT code with r²SCAN+rVV10, without excitons, local fields, phonons or spin–orbit coupling. Every transition is moved up by 0.39 eV, which makes the least direct gap 0.54 eV, as in HSE06. The band gap in HSE06 is 0.30 eV, and without phonons nothing is absorbed between the two.", "The transition across r²SCAN+rVV10's least direct gap, at Γ, is weak: its Kane energy 2|p|²/m is 0.20 eV, as a mean over polarisations. The first one at that point whose mean Kane energy is 1 eV or more lies 1.54 eV higher.", "Averaged over polarisations, absorption reaches 1 per μm (10⁴ cm⁻¹) at 0.62 eV, which is 0.32 eV above the band gap of 0.30 eV, and 10 per μm at 1.22 eV. At 589 nm (2.10 eV) it is 27 per μm.", "The polarisations' onsets lie close together: their spread, from where one reaches 1 per μm to where all do, is 0.04 eV.", "Up to 8 eV, the mean ε₂, smoothed by 0.1 eV, has peaks of 2.3 at 0.7 eV and 15 at 2.9 eV.", "With the ions held, the mean permittivity is 14.34 in the static limit, for a long-wave index of 3.79 and a birefringence of 0.032. At 589 nm the mean refractive index is 3.84, with a birefringence of 0.202. That photon's energy lies above the direct gap, so the index there is the real part of a complex one, and can change fast with the wavelength. The mean index doesn't rise from 656 nm to 486, where it is 4.22 and 3.79, so it has no Abbe number.", "Sunlight (AM1.5G) offers 68.9 mA/cm² above the band gap of 0.30 eV, of which a film 500 nm thick on a mirror, with no reflection at its front, absorbs 60.0 by direct transitions. With only the radiative loss of a perfect absorber with that gap, the film's efficiency would be 4.4%.", "The shift exceeds the gap that it corrects, so the strength of the absorption near the edge is uncertain. In a magnet one shift for all transitions is crude, and those within an ion's own shell, which colour many such crystals, are missing. Its magnetic order, with its orbitals, has less symmetry than the given structure, and so adds to any difference between polarisations. Domains, or warmth, would average that part out. If p, d or f levels of Te form a band edge, spin–orbit coupling mixes them, which can brighten a weak or forbidden transition, though not one that parity forbids.", "The order of its spins splits polarisations that the given structure makes alike, so the spread of the onsets is unsure, and the birefringence may owe something to that order.", "The remaining notes are on the crystal's structure and ground state.", "A distortion to a lower symmetry strains the crystal by up to 0.8% and shifts atoms by up to 0.05 Å, which is averaged out in the structure that is given.", "Calculated moments can open a gap as narrow as this crystal's in one that is really a metal, as r²SCAN's do in TaSe₂, though a real gap may also be wider."]}, "run_times": {"this_property": ["HSE06 single point with band energies, 3 runs (13 atoms, 3×3×3 k-mesh, spin-polarised): from 83 s (bands at 3 k-points) to 2.1 min (bands at 4 k-points) on 16 vCPUs (AMD EPYC), summing to 5.0 min.", "PBEsol+U single point, 7 runs (13 atoms, 2×2×2 k-mesh, spin-polarised): 8 to 20 s each on 4 vCPUs (AMD EPYC), summing to 91 s.", "PBEsol+U search for the lowest filling of the orbitals (13 atoms, 2×2×2 k-mesh, spin-polarised, light settings): 4.6 min on 4 vCPUs (AMD EPYC).", "r²SCAN+rVV10 single point with independent-particle optics (13 atoms, 5×5×5 k-mesh, 177 bands, k·p interpolation between the k-points, spin-polarised): 58 s on 16 vCPUs (AMD EPYC).", "r²SCAN+rVV10 single point with independent-particle optics (13 atoms, 5×5×5 k-mesh, 1 k-point for the optics, 37 empty bands, spin-polarised): 48 s on 16 vCPUs (AMD EPYC).", "Together these used 2.2 vCPU-hours."]}}